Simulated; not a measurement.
{"film": "amorphous In–Ga–Zn oxide (In:Ga:Zn = 4:1:1)", "defect": "one H in an oxygen vacancy", "method": "Plane-wave PAW DFT in VASP 6.6.1, with the potentials In_d, Ga_d_GW, Zn, O and H, at 450 eV, in a periodic amorphous cell of about 72 metal atoms, made self-consistent at the one k-point (¼, ¼, ¼). Each run begins with a rough one in PBEsol, which in a charged cell gives a BRMIX warning, as it starts from neutral atoms. Every run is a single point at a structure that r²SCAN relaxed in our DFT code, in a cell that a learned potential had quenched. A defect's structure is a minimum from a search about one site. It needn't be the lowest there, nor its charge the stable one. The cell has one defect for about 100 O, and a uniform background cancels any charge. Its O are matched to the perfect film's by the least movement, which also names any vacant site, and a distance from the defect is from the nearest of that site and its H. r²SCAN and LAK are meta-GGAs, and HSE06 is a screened hybrid. A shift is a core electron's binding energy, as XPS sees it, less its element's mean in the perfect cell. An initial-state shift has no hole, and is that of the depth of r²SCAN's 1s level, for the metals too. A shift with the hole comes from the cost in total energy of taking an electron from one atom's O 1s, In 3d, Ga 2p or Zn 2p shell and out of the cell, while the valence electrons relax, without spin, and the atoms and the other core electrons are held. That cost less the 1s level's depth is set against its mean over eight O, or two atoms of that metal, drawn at random from the perfect cell, and the difference is added to the initial-state shift. A defect's cell is aligned with the perfect one on the levels of the half of the atoms that lie furthest from the defect. The atoms described are any hydroxyl's O, the nearest metal to any H on metal and, where electrons are trapped, the nearby metal or pair of metals whose spheres gain most s electrons in r²SCAN. Beside an H, those must also match the metals that hold the electrons in our DFT code. If that leaves no O or no metal, the most changed one is added, which is that within 4 Å whose 1s level the defect moves most, up or down. In, Ga and Zn count as bonded to O within 2.65, 2.35 and 2.5 Å, and to H within 2.45, 2.2 and 2.25, and H to O within 1.3.", "film's_making": "The film is modelled by 7 cubic, periodic and stoichiometric cells of 174 atoms, with no surface and no hydrogen of their own. A learned potential cooled each from a melt, at 10 K/ps from 1,900 to 700 K, at no pressure. 1 more of this film's cells was dropped for beginning to crystallise. r²SCAN relaxed the cells to zero pressure, though a cube keeps a shear stress of about 1 GPa, and aged them: it put a vacancy (neutral, and +2) or a proton at each O, or a hydride beside each metal atom, relaxed, undid that and relaxed again, and kept any form that was over 0.04 eV lower with no O–O or metal–metal bond. A wider search can still find lower ones. A sputtered or ALD film isn't made so, and its structure may differ.", "known_errors": "An initial-state shift can have the wrong sign beside a defect: in our first 450 or so defects, r²SCAN's hole added 0.4 to 1.0 eV at a hydroxyl, and took 0.3 to 1.0 eV from a metal with trapped electrons, 0.2 ± 0.1 from a hydride's metal and 0.1 ± 0.2 from an O beside a vacancy. Beside a charged defect that was alone, with no free carriers, the shifts would be roughly 0.2 eV higher for each positive charge and lower for each negative one, which can be 100% of them, and that isn't added. The few drawn atoms leave the zero of the shifts with a hole unsure by about 0.04 eV, or 8% of a shift of 0.5 eV. In five defects' cells, a cutoff of 600 eV or four k-points moved r²SCAN's shifts by at most 0.01 eV, or 2% of their mean size. Between gases, such shifts were within about 5% of those of PySCF with all electrons, though each metal had only two or three gases. No larger cell was tried, and no second code has repeated a film.", "lab_check": "Against hydroxyls' measured O 1s shifts in eight crystalline hydroxides and oxyhydroxides, r²SCAN's were 14% (0.16 eV) off on average, mostly too small, which passes our bar of 25%. LAK's and HSE06's were 12% off. In amorphous InGaZnO₄, ZnGa₂O₄ and ZnAl₂O₄, seven separations of O 1s from a metal's line, less the same in that metal's own oxide, were 92% (0.23 eV) off in r²SCAN, which misses that bar, though the sources themselves scatter by 0.1 to 0.3 eV. The shifts of metal–metal bonds in GaSe and InSe had the right sign and were 33% too small, but are too few for a test. No shift at a vacancy or a hydride was checked.", "series": "XPS shifts: single H atoms in oxygen vacancies in amorphous In–Ga–Zn oxide (In:Ga:Zn = 4:1:1)", "cell": {"name": "cell 1, site 98", "atoms_with_no_defect": "In48 Ga12 Zn12 O102", "side_Å": 13.16, "film's_density_g/cm³": 6.37}, "charge": "−1", "hydrogen_is": "H on metal", "metals_about_the_vacant_site_in_the_perfect_film": "In4", "atoms_within_4_Å_of_the_defect_or_described_below,_by_their_numbers_in_this_cell,_xyz_in_Å": "the vacant site: 0.18 -0.23 -0.28; H 173: 0.00 0.00 0.00; In 7: -0.77 -1.70 0.14; In 0: 2.09 -0.19 -0.80; In 23: 0.33 0.63 2.12; O 116: 1.22 -2.25 -1.06; O 105: 2.14 -0.26 1.31; O 153: 0.76 -0.21 -2.73; O 111: -2.54 -0.46 0.24; O 149: -1.34 2.30 -0.65; O 123: -0.49 -1.35 2.34; In 29: -0.88 1.26 -2.46; O 135: -1.46 -2.16 -1.95; O 167: 0.84 2.56 1.63; In 35: 0.31 -2.23 -3.08; O 129: -1.91 1.16 2.65; In 21: -2.97 1.64 0.79; In 1: 2.13 2.59 -1.65; O 168: -0.56 -3.74 0.62; In 39: -3.47 -0.96 -1.48; O 172: 0.76 2.40 -3.18; In 37: -0.40 3.90 0.55; O 154: -2.75 0.44 -2.86", "about_this_form": ["A wider search in r²SCAN has since found a lower form at this site and charge.", "In r²SCAN this form's highest filled level lies over the conduction edge or within 0.3 eV of it, so in a larger cell the band may take its electrons.", "Its H is bonded as at charge +1, and metals nearby trap the two further electrons. Except in Ga-rich films with no In, such forms nearly always lie over their site's form at +1 in HSE06, even with the Fermi level at the conduction edge."], "atoms": [{"line": "O 1s of atom 129", "is": "the most changed O within 4 Å", "neighbours_(and_how_many_O_each_metal_has)": "In at 2.17 Å (6 O), In at 2.20 Å (6 O), In at 2.35 Å (6 O), In at 2.36 Å (5 O)", "from_the_defect_Å": 3.47, "in_the_perfect_film": "In at 2.13 Å (6 O), In at 2.14 Å (6 O), In at 2.21 Å (6 O)", "moved_from_there_Å": 0.2, "initial-state_shift_in_r²SCAN_eV": -0.05, "of_which_the_change_from_the_perfect_film_eV": 0.39, "shift_with_the_hole_eV": {"r²SCAN": -0.37, "LAK": -0.36, "HSE06": -0.38}}, {"line": "In 3d of atom 7", "is": "the nearest metal to an H on metal", "neighbours": "O at 2.11, 2.17, 2.25, 2.25 and 2.38 Å; H at 1.87 Å; nearest metal In at 3.23 Å", "from_the_defect_Å": 1.8, "in_the_perfect_film": "O at 2.06, 2.07, 2.12, 2.21 and 2.21 Å; nearest metal In at 3.15 Å", "moved_from_there_Å": 0.4, "initial-state_shift_in_r²SCAN_eV": 0.41, "of_which_the_change_from_the_perfect_film_eV": 0.06, "shift_with_the_hole_eV": {"r²SCAN": 0.17, "LAK": 0.21, "HSE06": 0.16}}, {"line": "In 3d of atom 1", "is": "a metal with a share of the trapped electrons", "neighbours": "O at 2.06, 2.10 and 2.16 Å; nearest metal In at 2.90 Å", "from_the_defect_Å": 3.69, "in_the_perfect_film": "O at 2.09, 2.12, 2.17, 2.20, 2.21 and 2.25 Å; nearest metal Ga at 2.97 Å", "moved_from_there_Å": 1.47, "s_electrons_gained_in_r²SCAN": 0.2, "initial-state_shift_in_r²SCAN_eV": 0.15, "of_which_the_change_from_the_perfect_film_eV": 0.77, "shift_with_the_hole_eV": {"r²SCAN": -0.48, "LAK": -0.51, "HSE06": -0.51}}, {"line": "In 3d of atom 0", "is": "a metal with a share of the trapped electrons", "neighbours": "O at 2.11, 2.14, 2.26 and 2.35 Å; H at 2.25 Å; nearest metal In at 2.90 Å", "from_the_defect_Å": 1.99, "in_the_perfect_film": "O at 2.06, 2.09, 2.11, 2.20 and 2.24 Å; nearest metal In at 3.27 Å", "moved_from_there_Å": 0.75, "s_electrons_gained_in_r²SCAN": 0.06, "initial-state_shift_in_r²SCAN_eV": 0.21, "of_which_the_change_from_the_perfect_film_eV": 0.15, "shift_with_the_hole_eV": {"r²SCAN": -0.41, "LAK": -0.44, "HSE06": -0.47}}], "other_atoms_within_4_Å": {"columns": "the atom (and its neighbours), its distance from the defect in Å, its initial-state shift in r²SCAN, and the change in that from the perfect film, in eV", "rows": ["In 23 (5 O and 1 H, was 5 O) 2.23 0.01 0.15", "O 116 (In4, was In3) 2.40 0.09 0.01", "O 105 (In3) 2.52 -0.54 -0.08", "O 153 (In3Ga) 2.52 0.32 0.15", "O 111 (In3) 2.59 -0.34 -0.13", "O 149 (In4) 2.74 -0.18 0.28", "O 123 (In4) 2.75 0.53 -0.19", "In 29 (6 O, was 5 O) 2.84 0.40 0.43", "O 135 (In3Ga, was In2Ga) 3.05 0.46 0.31", "O 167 (In4) 3.15 -0.24 -0.03", "In 35 (5 O) 3.45 0.68 0.16", "In 21 (6 O) 3.48 -0.06 0.51", "O 168 (In2Ga) 3.70 0.04 -0.38", "In 39 (5 O, was 4 O) 3.89 -0.07 -0.02", "O 172 (In2Ga) 3.95 0.00 0.24", "In 37 (6 O, was 5 O) 3.96 0.24 0.51", "O 154 (In3) 3.96 0.09 0.29"]}, "initial-state_shifts_in_r²SCAN_of_the_cell's_101_O": {"mean_change_from_the_perfect_film_of_the_12_within_4_Å_eV": 0.07, "greatest_eV": {"here": 0.95, "at_the_same_sites_in_the_perfect_film": 0.9}, "number_over_+0.8_eV": {"here": 1, "at_the_same_sites_in_the_perfect_film": 1}}, "rough_addition_to_the_shifts_beside_the_defect_if_it_were_alone,_with_no_background_or_free_carriers,_as_a_point_charge_in_the_film's_calculated_static_permittivity_eV": -0.18, "mean_seconds_for_one_hole_on_16_vCPUs,_with_the_last_two_starting_from_r²SCAN's_orbitals": {"the start in PBEsol": 248, "r²SCAN": 424, "LAK": 546, "HSE06": 2719}, "run_times": ["r²SCAN ground state, with core levels and field gradients, in VASP, 2 runs (174 atoms): 475 to 795 s each on 16 vCPUs (AMD EPYC, Intel Xeon).", "single points with a core hole in r²SCAN, then LAK, then HSE06, in VASP, 4 runs (174 atoms): 3,191 to 4,466 s each on 16 vCPUs (AMD EPYC, Intel Xeon).", "LAK ground state, with core levels and field gradients, in VASP (174 atoms): 801 s on 16 vCPUs (AMD EPYC).", "HSE06 ground state, with core levels and field gradients, in VASP (174 atoms): 3,948 s on 16 vCPUs (AMD EPYC)."]}